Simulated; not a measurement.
{"formula": "BaCa3Ir", "space_group": "Pm-3m", "property": "magnetic ground state among collinear orders", "method": {"name": "r²SCAN", "program": "dft", "known_error": "On metals with no moment on V to Ni or in an f shell in our tests, it told rightly whether a magnet has a net moment or is an antiferromagnet in 4 of 7, gave moments to 7 of 18 that have no magnetic order, and made weak magnets' moments several times too large. Its competing phases and elements may have used any of our builds. Put on one zero, their energies agreed within 0.13 meV per atom in nine of ten, but about one magnetic run in fifty ended in another state."}, "notes": ["The moments are spins alone, and a site's is that within a sphere whose radius is about 0.4 of its atom's shortest bond.", "The values with spin–orbit coupling rest on a further run, with no atom moved and the spins started along c. All the others leave it out.", "r²SCAN can give a metal moments that are too large, or that the real one lacks, and can choose the wrong order."], "caution": "Some of these results are doubtful; see the notes after them.", "values": {"magnetic_order": "antiferromagnetic", "kind_of_order_is_decided_in_this_method": true, "net_moment_μB_per_formula_unit": 0.0, "site_moments_μB": {"Ba": [0.18, -0.18], "Ir": [0.15, -0.15, 0.0]}, "with_spin_orbit": {"sizes_of_spin_moments_μB": {"Ba": 0.16, "Ir": {"from": 0.0, "to": 0.14}}}, "without_it_on_the_same_k_points": {"sizes_of_spin_moments_μB": {"Ba": 0.17, "Ir": {"from": 0.0, "to": 0.16}}}}, "structure": {"cell": {"a": 5.688}, "sites": [["Ba", "1a", 0, 0, 0], ["Ca", "3c", 0, 0.5, 0.5], ["Ir", "1b", 0.5, 0.5, 0.5]], "relaxed_in": "r²SCAN", "starting_structure": "a calculated one from the Alexandria database"}, "ground_state": {"method": "r²SCAN", "program": "dft", "energy_above_hull_meV_per_atom": 63}, "notes_on_the_results": {"notes": ["By their coarse meshes of k-points, the list's energies can be several meV off.", "Spins are parallel out to 8.04 Å, and opposed in 1/3 of the Ir–Ir pairs at 11.38 Å and in half at 12.72 Å. The spins form alternating (100) layers, 11.4 Å apart.", "This is the lowest state found from six collinear starts. The list's distances and energies, per magnetic atom, are from rougher runs with fewer k-points, on the structure relaxed from parallel spins. With the two compared states relaxed and with the full k-points, this state lies 9.1 meV per magnetic atom below parallel spins. The atoms that count as magnetic here are half of the Ir.", "In its magnetic order, a distortion shifts atoms by up to 0.02 Å, which is averaged out in the structure that is given."]}}